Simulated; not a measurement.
{"formula": "NbO2", "space_group": "C2/m", "property": "Seebeck coefficient against doping and temperature", "of": {"carriers": "electrons"}, "method": {"name": "Boltzmann equation at a constant relaxation time, on HSE06's bands with spin–orbit coupling, as our own script fitted them to its levels and r²SCAN's", "program": "The DFT code and BoltzTraP2 26.3.1", "known_error": "In our tests on five undoped semimetals at 300 K, it had the wrong sign in two, and missed the measured coefficients by 8 to 79 μV/K, while it gave another, Fe₂VAl, a false gap of about 1 eV. In later tests with the DFT code on ScAs and WSi₂, whose bands overlap by over 1 eV, it had the right signs, and missed their small coefficients by up to 7 μV/K. In our tests on 16 doped crystals with gaps under 1 eV in r²SCAN, it missed 66 measured coefficients by 20 μV/K in the median, and nine in ten by under 70."}, "notes": ["BoltzTraP2 interpolated the bands from 260 k-points that symmetry leaves distinct, and misses further points near the edges by about 1 meV.", "The undoped values hang on the gap, and the coefficient above all on the assumption that electrons and holes have the same relaxation time.", "Each mass is that of one parabolic band with as many electrons and the same conductivity or Seebeck coefficient. Those are of the electrons alone, and count the undoped crystal's own among them.", "The values without an axis are for grains of all orientations side by side. In so low a symmetry the axes are the conductivity's principal ones, which are found anew at each doping and temperature.", "While one sign of carrier conducts, the coefficient depends on how the relaxation time changes with energy, and not on its length. The second set of values has scattering in proportion to the density of states, which in doped crystals missed measurements by more, nearly always falling short, and sometimes had the wrong sign.", "The highest power factor is sought among the dopings of 10¹⁷ to 10²¹ per cm³ that give the coefficient the carriers' own sign, and leave the Fermi level within 0.5 eV of the gap.", "Doping only moves the Fermi level in the static crystal's bands, which is crude at 10²¹ per cm³. Phonon drag and polarons are left out, and whether the crystal can be so doped or so heated isn't calculated."], "caution": "Some of these results are doubtful; see the notes after them.", "values": {"net_doping_per_cm3": [1e+18, 1e+19, 1e+20, 1e+21], "seebeck_coefficient_microvolt_per_K": {"300 K": [-542, -376, -187, -49], "600 K": [-142, -222, -254, -90], "900 K": [-133, -143, -204, -122]}, "seebeck_coefficient_with_scattering_by_density_of_states_microvolt_per_K": {"300 K": [-513, -330, -146, -24], "600 K": [-272, -291, -214, -59], "900 K": [-214, -216, -211, -88]}, "seebeck_coefficient_by_axis_microvolt_per_K": {"best conducting": {"300 K": [-559, -377, -188, -56], "600 K": [-254, -301, -264, -99], "900 K": [-204, -211, -240, -129]}, "second": {"300 K": [-531, -369, -180, -36], "600 K": [-43, -157, -237, -69], "900 K": [-54, -69, -161, -104]}, "third": {"300 K": [-474, -398, -207, -52], "600 K": [-25, -88, -257, -96], "900 K": [-62, -71, -152, -130]}}, "conductivity_over_relaxation_time_1e18_per_ohm_m_s": {"300 K": [0.021, 0.2, 2.0, 16], "600 K": [0.38, 0.44, 1.8, 15], "900 K": [1.7, 1.8, 2.5, 14]}, "conductivity_over_relaxation_time_by_axis_1e18_per_ohm_m_s": {"best conducting": {"300 K": [0.034, 0.33, 3.2, 28], "600 K": [0.54, 0.68, 3.1, 27], "900 K": [2.7, 2.8, 4.2, 25]}, "second": {"300 K": [0.024, 0.22, 2.2, 15], "600 K": [0.44, 0.49, 1.9, 13], "900 K": [1.9, 1.9, 2.4, 12]}, "third": {"300 K": [0.0052, 0.047, 0.49, 5.1], "600 K": [0.15, 0.16, 0.53, 4.8], "900 K": [0.67, 0.68, 0.86, 4.4]}}, "undoped_seebeck_coefficient_microvolt_per_K": {"300 K": -131, "600 K": -130, "900 K": -131}, "undoped_seebeck_coefficient_with_scattering_by_density_of_states_microvolt_per_K": {"300 K": -390, "600 K": -268, "900 K": -214}, "undoped_seebeck_coefficient_by_axis_microvolt_per_K": {"best conducting": {"300 K": 62, "600 K": -246, "900 K": -204}, "second": {"300 K": -400, "600 K": -28, "900 K": -53}, "third": {"300 K": 77, "600 K": -19, "900 K": -60}}, "undoped_conductivity_over_relaxation_time_1e18_per_ohm_m_s": {"300 K": 0.0058, "600 K": 0.37, "900 K": 1.7}, "undoped_conductivity_over_relaxation_time_by_axis_1e18_per_ohm_m_s": {"best conducting": {"300 K": 0.0074, "600 K": 0.53, "900 K": 2.7}, "second": {"300 K": 0.0073, "600 K": 0.43, "900 K": 1.8}, "third": {"300 K": 0.0026, "600 K": 0.15, "900 K": 0.67}}, "undoped_carriers_of_each_sign_per_cm3": {"300 K": 1.8e+17, "600 K": 1.4e+19, "900 K": 7.9e+19}, "fermi_level_above_the_conduction_band_bottom_eV": {"300 K": [-0.11, -0.05, 0.02, 0.18], "600 K": [-0.13, -0.12, -0.03, 0.16], "900 K": [-0.11, -0.11, -0.07, 0.14]}, "conductivity_mass_in_electron_masses": {"300 K": [1.4, 1.4, 1.4, 1.7], "600 K": [1.6, 1.6, 1.6, 1.9], "900 K": [1.8, 1.8, 1.8, 2.1]}, "seebeck_mass_in_electron_masses": {"300 K": [1.9, 1.9, 1.8, 1.7], "600 K": [1.8, 1.8, 1.8, 1.6], "900 K": [1.7, 1.7, 1.7, 1.6]}, "highest_power_factor_over_relaxation_time_1e10_W_per_m_K2_s": {"300 K": 7.2, "600 K": 16, "900 K": 22}, "doping_at_that_power_factor_per_cm3": {"300 K": 2e+20, "600 K": 4e+20, "900 K": 6e+20}, "seebeck_coefficient_at_that_power_factor_microvolt_per_K": {"300 K": -142, "600 K": -159, "900 K": -156}, "gap_of_these_bands_eV": 0.33}, "structure": {"cell": {"a": 13.191, "b": 3.87, "c": 6.842, "beta": 111.56}, "sites": [["Nb", "4i", 0.0892, 0, 0.1561], ["Nb", "4i", 0.1932, 0, 0.7659], ["O", "4i", 0.0641, 0, 0.8335], ["O", "4i", 0.1387, 0, 0.4868], ["O", "4i", 0.2654, 0, 0.1548], ["O", "4i", 0.3611, 0, 0.8276]], "relaxed_in": "r²SCAN", "starting_structure": "a calculated one from the Alexandria database"}, "ground_state": {"method": "r²SCAN", "program": "dft", "energy_above_hull_meV_per_atom": 47, "magnetic_order": "none"}, "notes_on_the_results": {"notes": ["The bands are r²SCAN's, corrected by a fit to HSE06's own levels at 43 k-points. Near the edges the fit misses a point that is left out of it by about 5 meV, on average.", "The bands have a gap of 0.33 eV, against an overlap of 0.04 eV in r²SCAN with spin–orbit coupling. HSE06 was made self-consistent on a thin k-mesh, which can widen a narrow gap by about 0.05 eV.", "Within 0.3 eV of their bottom, the conduction bands have minima at the zone-boundary point k = (1, 0, 0) (one valley). Here k is in the reciprocal axes of the conventional cell. Valleys with a barrier of under 15 meV between them count as one.", "If the real crystal has a gap, even HSE06 may leave it too narrow or closed, since the structure was relaxed without one, which can move the bonds that set it.", "The undoped crystal's own electrons and holes change the coefficient by 10 μV/K or more up to 10¹⁸ per cm³ at 300 K, up to 10¹⁹ at 600 K and up to 10²⁰ at 900 K, and the second set's often at heavier doping and lower temperature too. Those values hang on the gap, and on giving electrons and holes the same relaxation time.", "The remaining notes are on the crystal's structure and ground state.", "The crystal lies 47 meV per atom above another structure of this formula, one from the Materials Project in space group I4_1/a.", "The ground state's bands, in r²SCAN, touch or overlap only slightly, and that functional can close a real gap."]}, "run_times": {"this_property": ["r²SCAN+SOC single point with band energies, 4 runs (12 atoms, 384 k-points): from 19 s (bands at 12 k-points) to 36 s (bands at 115 k-points) on 16 vCPUs (AMD EPYC), summing to 2.0 min.", "Gaussian-process model of a hybrid's correction to the bands, 3 runs: 1 s each on 4 vCPUs (AMD EPYC), summing to 3 s.", "HSE06+SOC single point with band energies, 2 runs (12 atoms, 30 k-points, light settings): 84 s (bands at 18 k-points) and 93 s (bands at 13 k-points) on 16 vCPUs (AMD EPYC).", "BoltzTraP2, band interpolation and Boltzmann transport (12 atoms, 4 bands, 260 irreducible k-points): 3 s on 4 vCPUs (AMD EPYC).", "BoltzTraP2, band interpolation and search for valleys (12 atoms, 4 bands, 260 irreducible k-points): 2 s on 4 vCPUs (AMD EPYC).", "Together these used 80 vCPU-minutes."]}}